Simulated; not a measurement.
{"formula": "NaAgCaF4", "space_group": "Imma", "property": "refractive index and optical absorption", "method": {"name": "r²SCAN by independent particles, moved to HSE06's gap, without excitons, local fields, phonons or spin–orbit coupling", "program": "dft", "known_error": "In our tests on 54 crystals with direct gaps over 1.2 eV, it missed the refractive index measured below the gap by 3% on average, while Abbe numbers were about a quarter too high, and absorption near the edge was often only half the measured."}, "notes": ["The onsets rest on HSE06's gap, which is too narrow in such halides, and leave out excitons, which lower a real edge and so take back part of that error. In our tests on five, that gap lay from 1.5 eV under the measured edge of absorption to 0.3 above it.", "The remaining notes are on the crystal's structure and ground state.", "r²SCAN puts Cu's and Ag's filled d levels too high, so such a compound's gap is typically 1 to 2 eV too narrow, and can close."], "caution": "Some of these results are doubtful; see the notes after them.", "structure": {"cell": {"a": 6.472, "b": 7.109, "c": 9.644}, "sites": [["Na", "4c", 0.25, 0.25, 0.25], ["Ag", "4e", 0, 0.25, 0.6561], ["Ca", "4a", 0, 0, 0], ["F", "8h", 0, 0.0309, 0.2293], ["F", "8i", 0.2189, 0.25, 0.0065]], "relaxed_in": "r²SCAN", "starting_structure": "a calculated one from the Alexandria database"}, "values": {"refractive_index_at_long_wavelengths": 1.46, "electronic_permittivity": 2.14, "refractive_index_at_589_nm": 1.47, "refractive_index_at_589_nm_by_polarisation": {"along a": 1.47, "along b": 1.47, "along c": 1.48}, "birefringence_at_long_wavelengths": 0.005, "birefringence_at_589_nm": 0.005, "abbe_number": 61, "onset_of_direct_absorption_at_1_per_μm_eV": 5.14, "onset_above_band_gap_eV": 0.67, "onset_of_direct_absorption_at_10_per_μm_eV": 7.34, "direct_absorption_at_589_nm_per_μm": 0, "efficiency_of_an_ideal_solar_cell_0.5_μm_thick_by_direct_absorption_percent": 0.0}, "ground_state": {"method": "r²SCAN", "program": "dft", "energy_above_hull_meV_per_atom": 87, "magnetic_order": "none"}, "notes_on_the_results": {"notes": ["Every transition is moved up by 1.50 eV, which makes the least direct gap 4.47 eV, as in HSE06. That is also its band gap.", "The transition across r²SCAN's least direct gap, at Γ, is weak: its Kane energy 2|p|²/m is 0.03 eV, as a mean over polarisations (0.00 along a, 0.00 along b and 0.09 along c). No transition at that point up to 3.0 eV higher has a mean Kane energy of 1 eV.", "Direct absorption that is under 1 per μm, but can still matter in a thick piece, begins at the least direct gap of 4.47 eV.", "Some polarisation reaches 1 per μm at 4.82 eV, and at 5.35 eV all of them do, a spread of 0.53 eV. By axis, it is first reached at 5.10 eV along a, 4.82 eV along b and 5.35 eV along c.", "Up to 11 eV, the mean ε₂, smoothed by 0.1 eV, has peaks of 1.4 at 8.9 eV and 1.4 at 9.5 eV.", "Spin–orbit coupling, which is left out, narrows the least direct gap by 0.12 eV, and may move the onsets by as much."]}, "run_times": {"this_property": ["HSE06 single point with band energies (14 atoms, 48 k-points, bands at 3 k-points): 18 s on 16 vCPUs (Intel Xeon).", "r²SCAN single point with independent-particle optics (14 atoms, 72 k-points, 36-point k-mesh for the optics, 122 bands, k·p interpolation between the k-points): 24 s on 4 vCPUs (AMD EPYC).", "r²SCAN single point with independent-particle optics (14 atoms, 72 k-points, 1 k-point for the optics, 34 empty bands): 8 s on 4 vCPUs (AMD EPYC).", "Together these used 6.9 vCPU-minutes."]}}